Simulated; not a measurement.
{"formula": "Cs2MgZnP2", "space_group": "Ibam", "property": "effective masses", "method": {"name": "r²SCAN+rVV10 without spin–orbit coupling or phonons, as the bare bands' conductivity masses, averaged over each edge's carriers at 300 K", "program": "The DFT code and BoltzTraP2 26.3.1", "known_error": "In our tests against HSE06 with spin–orbit coupling, r²SCAN's mean masses were 8% off for the electrons of 12 semiconductors and 13% off for the holes of nine, which were mostly too light."}, "notes": ["The layers lie in the ac plane.", "A carrier's mass is the harmonic mean over directions.", "The distance to the next band is the least at one k-point, among the states within 0.1 eV of the edge.", "Coordinates of k are in the reciprocal axes of the conventional cell."], "caution": "The crystal's structure or ground state is in some doubt; see the notes after the results.", "structure": {"cell": {"a": 6.154, "b": 17.045, "c": 6.194}, "sites": [["Cs", "8j", 0.2459, 0.3237, 0], ["Mg", "4a", 0, 0, 0.25], ["Zn", "4b", 0.5, 0, 0.25], ["P", "8j", 0.2386, 0.5794, 0]], "relaxed_in": "r²SCAN+rVV10", "starting_structure": "a calculated one from the Alexandria database"}, "values": {"electron_mass_mₑ": 0.39, "electron_masses_by_direction_mₑ": {"along a": 0.29, "along c": 0.3, "along b": 1.1}, "electron_mass_within_layers_mₑ": 0.29, "electron_density_of_states_mass_mₑ": 0.45, "effective_density_of_conduction_states_at_300_K_per_cm3": 7.6e+18, "conduction_bottom_at": "Γ", "distance_to_the_next_conduction_band_eV": 0.83, "hole_mass_mₑ": 0.78, "hole_masses_by_direction_mₑ": {"along c": 0.5, "along a": 0.56, "along b": 29}, "hole_mass_within_layers_mₑ": 0.53, "hole_density_of_states_mass_mₑ": 2.9, "effective_density_of_valence_states_at_300_K_per_cm3": 1.2e+20, "valence_top_at": "zone-boundary point k = (0, 1, 0)", "distance_to_the_next_valence_band_eV": 0.0}, "ground_state": {"method": "r²SCAN+rVV10", "program": "dft", "energy_above_hull_meV_per_atom": 15, "magnetic_order": "none"}, "notes_on_the_results": {"notes": ["Two bands meet at the valence top, to within 5 meV.", "The remaining notes are on the crystal's structure and ground state.", "At its size, the gap in r²SCAN+rVV10 is typically 20 to 40% too narrow, by our tests, and can be under half the real one."]}, "run_times": {"this_property": ["r²SCAN+rVV10 single point with band energies, 6 runs (12 atoms, 32 k-points): from 8 s (bands at 40 k-points) to 20 s (bands at 320 k-points) on 16 vCPUs (Intel Xeon), summing to 90 s.", "BoltzTraP2, band interpolation and Boltzmann transport (12 atoms, 5 bands, 759 irreducible k-points): 20 s on 4 vCPUs (AMD EPYC).", "Together these used 25 vCPU-minutes."]}}